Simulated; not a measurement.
{"formula": "Rb7O2Cl3", "space_group": "I4/mmm", "property": "relaxed structure and formation energy", "method": {"name": "r²SCAN+rVV10", "program": "dft"}, "notes": ["A learned potential took the relaxation's first steps, and DFT finished it. No distortion of lower symmetry was looked for, except any that an order of spins or orbitals brings, so the crystal may be unstable against one.", "The hull is built from a list of measured and predicted phases of these elements, in the same method. Most of those were relaxed by a learned potential and then loosely by DFT, which in a few left the potential's cell as it was.", "A label such as Rb1 counts that element's sites, in the structure's order.", "The formation energy is relative to bcc Rb, O₂ molecules and Cl₂ molecules.", "Our list of phases has no other structure of this formula, so none was compared."], "caution": "Some of these results are doubtful; see the notes after them.", "values": {"formation_energy_eV_per_atom": -1.662, "energy_above_hull_meV_per_atom": 51, "cohesive_energy_eV_per_atom": 2.95, "band_gap_eV": 0.78, "gap_is_direct": true, "least_direct_gap_eV": 0.78, "density_g_per_cm3": 3.16, "volume_Å3_per_atom": 32.22, "magnetic_order": "none", "dimensions_of_bonding": 3, "is_polar": false, "nearest_neighbours_Å": {"Rb–O": 2.59, "Rb–Cl": 3.32}, "neighbours": {"Rb1": "2 O at 2.73 Å (180° apart), 8 Rb at 3.73 Å and 4 Cl at 3.78 Å [RbO₂Cl₄ octahedron, uneven bonds]", "Rb2": "1 O at 2.59 Å, 5 Cl (1 at 3.32 and 4 at 3.81 Å) and 4 Rb at 3.82 Å [RbOCl₅ octahedron, uneven bonds, angles 83 to 97°]", "Rb3": "2 O at 2.68 Å (174° apart), 4 Cl (2 at 3.50 and 2 at 3.73 Å) and 8 Rb (2 at 3.73, 4 at 3.78 and 2 at 3.82 Å) [RbO₂Cl₄ octahedron, uneven bonds, angles 84 to 100°]", "O": "6 Rb (1 at 2.59, 4 at 2.68 and 1 at 2.73 Å)", "Cl1": "12 Rb (8 at 3.73 and 4 at 3.78 Å)", "Cl2": "9 Rb (1 at 3.32, 4 at 3.50 and 4 at 3.81 Å)"}, "lowest_mixture_of_other_formulas": [{"formula": "Rb3OCl", "space_group": "Pnma", "share_of_atoms": 0.694, "formation_energy_eV_per_atom": -1.596, "structure_is_from": "the Materials Project"}, {"formula": "Rb6OCl4", "space_group": "R-3c", "share_of_atoms": 0.306, "formation_energy_eV_per_atom": -1.976, "structure_is_from": "the Materials Project"}], "energy_above_that_mixture_meV_per_atom": 51}, "structure": {"cell": {"a": 5.353, "c": 26.99}, "sites": [["Rb", "2a", 0, 0, 0], ["Rb", "4e", 0, 0, 0.1972], ["Rb", "8g", 0, 0.5, 0.0962], ["O", "4e", 0, 0, 0.1011], ["Cl", "2b", 0, 0, 0.5], ["Cl", "4e", 0, 0, 0.3204]], "relaxed_in": "r²SCAN+rVV10", "before_relaxation": {"source": "a calculated one from the Alexandria database", "space_group": "I4/mmm", "cell": {"a": 5.505, "c": 27.694}, "sites": [["Rb", "2a", 0, 0, 0], ["Rb", "4e", 0, 0, 0.1966], ["Rb", "8g", 0, 0.5, 0.098], ["O", "4e", 0, 0, 0.101], ["Cl", "2b", 0, 0, 0.5], ["Cl", "4e", 0, 0, 0.3184]]}}, "notes_on_the_results": {"notes": ["The relaxed crystal is itself among the listed phases, one from Alexandria.", "No moments survive from a start with parallel spins.", "The band gap is direct, at Γ.", "At its size, the gap in r²SCAN+rVV10 is typically 20 to 40% too narrow, by our tests, and can be under half the real one."], "on_the_method": {"known_error": "On compounds with a large volume per atom in our tests, it missed measured formation enthalpies by 0.06 eV per atom and volumes by 1.7% on average. Its competing phases and elements may have used any of our builds. Put on one zero, their energies agreed within 0.13 meV per atom in nine of ten, but about one magnetic run in fifty ended in another state."}}, "run_times": {"relaxation_and_ground_state": ["The learned potential PET-MAD, first guess at the structure, which DFT may not use (12 atoms): 11 s on 4 vCPUs (Intel Xeon).", "r²SCAN+rVV10 single point (12 atoms, 25 k-points, spin-polarised): 13 s on 4 vCPUs (Intel Xeon).", "r²SCAN+rVV10 relaxation, 2 runs (12 atoms): 6 s (64 k-points, 7 steps) and 8 s (100 k-points, 2 steps) on 16 vCPUs (AMD EPYC).", "r²SCAN+rVV10 single point with band energies (12 atoms, 64 k-points, bands at 51 k-points): 10 s on 16 vCPUs (Intel Xeon).", "r²SCAN+rVV10 single point with band energies (12 atoms, 64 k-points, bands at 8 k-points): 8 s on 4 vCPUs (AMD EPYC).", "Together these used 8.5 vCPU-minutes."]}}